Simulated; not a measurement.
{"what": "Modifying a surface, as before an etch: OH replaced by Cl, on a rearranged form of amorphous SiO₂ with OH", "coverage": "1 exchange in the cell, which is 0.7 per nm²", "series": "The coverage changes, through 1, 2, 4 and 6 in the cell.", "method": "Plane-wave PAW DFT in our DFT code, with a smooth cutoff centred on 570 eV, a Γ-centred 2×2 mesh, a dipole correction, and Gaussian smearing of 0.02 eV, extrapolated to zero. Slabs and gases were relaxed in r²SCAN+rVV10. RPBE, rev-vdW-DF2 and HSE06 are single points on the r²SCAN+rVV10 structures and lattice, and of those only rev-vdW-DF2 has dispersion. The cell keeps the untreated lattice, so a modified layer can be strained. Energies have no zero-point, thermal or spin–orbit terms, and none is a barrier. Each slab's energy had a search for lower electronic states, spin-polarised ones included (a lighter one in HSE06). Each gas is the lowest of a few shapes, in each functional's own lowest spin, which needn't be the measured ground state.", "starting_surface": "H₁₂O₆₀Si₂₉, over 145.1 Å². The slab was cut from a glass that the learned potential PET-MAD-S 1.6 quenched from the melt, and that r²SCAN+rVV10 relaxed to zero stress. Its lower part is held, and the cut bonds there are capped with H or OH. That potential chose which silanols to condense, and annealed the top, and r²SCAN+rVV10 then chose among several forms. This is one patch of 1.5 nm² of one glass, whose sites differ from each other and from other patches'. It has strained small rings, and hollows about 5 Å deep. All that, and any count in its name, describes the surface as it was first made. A further search with nothing added, on learned potentials and then in DFT, found a rearranged form, which is the start here. Its energy against the first, in eV a cell, is -1.62 in r²SCAN+rVV10, -2.00 in RPBE and -1.62 in rev-vdW-DF2. Back bonds broken: 3 Si–O. New ones: 2 Si–O. Atoms other than H, N, O, S and halogens that lie over 1.2 Å from the first places that they best match: 4 Si (up to 2.2 Å). Its top, from which heights count, lies 0.6 Å above the first form's. A real surface needn't have this form.", "search": "Basin hopping with short anneals, on the learned potentials PET-MAD-XS and PET-MAD-S (1.6), which have no spin, tried 3,647 structures, with the added atoms on the surface, in its bonds and beneath it. The lowest from a search that began on the surface as it was first made was a start and a candidate too. The lowest structures with other added elements were also tried here, first on a learned potential. The surface's own atoms could move, but none was added or lost beyond the exchange, which fixes only the net composition. A structure didn't count if a molecule had come off (but for a hydride that hydrogen bonds hold), if two like added atoms had bonded, if one lay among the held atoms, or if it stood over 6 Å above the starting top. DFT calculated 12 of them and relaxed 10, with PET-MAD-S choosing the optimiser's steps. The lowest in this cell needn't be the real surface's form, nor one that it can reach.", "known_errors": "This surface's values haven't been checked against measurements. On elemental metals, r²SCAN+rVV10 overbound 14 measured adatoms by a mean 12% of their bonds (0.41 eV), and RPBE erred by 5%. Against nine measured enthalpies of reactions among main-group gases, the bare electronic energies were off by a mean 2% (0.16 eV) in r²SCAN+rVV10, 8% in RPBE, 5% in rev-vdW-DF2 and 2% in HSE06. Against four of tungsten's fluorides, which also lack spin–orbit coupling, r²SCAN+rVV10 overbound by a mean 7% (0.9 eV). Removal energies haven't been checked against measurements, and aren't etch rates. They can jump by several eV between coverages, with how well the hole heals. Of about 1,600 whose remaining atoms another calculation also reached, a fifth were over 10% lower with the rest in its lowest known form. RPBE's removal energies can be far below the others'. In one test each on Si, TiN and HfO₂, relaxing the slabs in RPBE at its own volume raised them by 1, 5 and 19% (up to 0.65 eV), which closed under a fifth of that difference. A second search, twice as hard and from another seed, ended over 0.05 eV a cell above or below the first in 3 of 78 plain overlayers, and in 33 of 76 rebuilt layers. Those 33 differed by a median 3% of the mean reaction energy (0.04 eV), and four by over 10%. On the same structures and one k-point, VASP differed from our DFT code by a mean 0.7% in both 173 reaction energies (0.01 eV) and 100 removal energies (0.03 eV).", "lowest_structure_in_r²SCAN+rVV10": "The added atoms lie on the surface, and break none of its back bonds.", "reaction_energies_eV (negative is downhill)": [{"reaction": "OH(surface) + HCl(g) → Cl(surface) + H₂O(g)", "mean_from_the_starting_surface": {"r²SCAN+rVV10": 0.2, "RPBE": 0.14, "rev-vdW-DF2": 0.18, "HSE06": 0.19}, "methods_on_its_sign": "they agree"}, {"reaction": "OH(surface) + 1/2 Cl₂(g) → Cl(surface) + 1/2 O₂(g) + 1/2 H₂(g)", "mean_from_the_starting_surface": {"r²SCAN+rVV10": 1.72, "RPBE": 1.59, "rev-vdW-DF2": 1.74, "HSE06": 1.82}, "methods_on_its_sign": "they agree"}], "the_modified_layer": {"about": "All in r²SCAN+rVV10, as means over each group. For the surface's own atoms, two numbers are the values before and after the modification. Bonds are judged by distance. A back bond joins two of the starting surface's atoms, other than H and terminal groups, and counts as broken once it's 25% longer or another atom has gone into it. ICOHP (more negative for a stronger covalent bond, and not a bond energy) and the bond order ICOBI come from our DFT code's own, still provisional projection, and compare only between bonds of the same elements. Bader's charges are left out where their basins are in doubt. Löwdin's depend on the projection, and show only trends.", "added_atoms": [{"atoms": "1 Cl, bonded to 1 Si", "height_over_those_Å": 1.57, "Bader_charge_e": -0.78, "Löwdin_charge_e": -0.22, "Cl–Si": {"length_Å": 2.019, "ICOHP_eV": -8.36, "ICOBI": 0.92}}], "lowest_and_highest_added_atom_over_the_starting_top_Å": [-0.76, -0.76], "mean_distance_to_the_nearest_like_added_atom_Å": {"Cl": 12.04}, "the_surface's_atoms": [{"atoms": "1 Si, bonded to 1 Cl of the added atoms", "rise_Å": -0.02, "Bader_charge_e": [3.35, 3.29], "change_of_Löwdin_charge_e": -0.16, "back_bonds_an_atom": {"before": 3.0, "kept": 3.0}, "kept_back_bonds": {"to": "O", "length_Å": [1.634, 1.626], "ICOHP_eV": [-8.8, -8.74], "ICOBI": [0.744, 0.758]}}], "broken_back_bonds_in_the_cell": 0}, "levels_eV": {"about": "The edges are the highest filled and lowest empty levels on the mesh, from the vacuum over the top face. The whole slab's are often states of its untreated back, so the upper half's take only levels with a third or more of their weight above about the starting slab's middle, and can jump by 1 eV or more as a level crosses that share. They are a thin slab's, which may be surface states, and aren't the bulk's ionisation energy or electron affinity.", "edges": {"r²SCAN+rVV10": {"before": {"whole_slab": [-8.07, -1.61], "upper_half": [-8.07, -1.61]}, "after": {"whole_slab": [-8.09, -1.7], "upper_half": [-8.09, -1.7]}}, "HSE06": {"before": {"whole_slab": [-9.01, -1.45], "upper_half": [-9.01, -1.45]}, "after": {"whole_slab": [-9.01, -1.53], "upper_half": [-9.01, -1.53]}}}, "rise_of_the_vacuum_level_over_the_held_atoms'_potential": {"r²SCAN+rVV10": 0.11, "RPBE": 0.11, "rev-vdW-DF2": 0.1, "HSE06": 0.11}}, "other_structures": {"others_that_r²SCAN+rVV10_relaxed_to_within_0.01_to_0.2_eV_a_cell": 4, "some_with_other_sites_or_bonds (which needn't be the next lowest)": [{"r²SCAN+rVV10_energy_above_this_one_eV_a_cell": 0.52, "added_atoms": "1 Cl bonded to 1 Si. Broken bonds of the surface's own: 1."}]}, "structure": {"about": "Relaxed in r²SCAN+rVV10, in Cartesian Å, and without its 70 deepest atoms.", "cell": [[12.048, 0.0, 0.0], [-0.184, 12.041, 0.0], [0.0, 0.0, 30.0]], "added": ["Cl 10.68 2.21 12.39"], "others": ["H 2.53 5.93 13.18", "O 2.72 6.81 12.85", "H 5.01 7.93 12.26", "H 6.26 4.26 11.82", "O 5.80 3.42 11.69", "O 0.42 7.47 11.57", "O 7.61 5.95 11.50", "Si 2.04 7.30 11.47", "O 5.31 8.23 11.40", "H 7.04 6.72 11.38", "O 2.73 8.73 11.13", "O 8.04 2.11 11.03", "Si 9.52 2.73 10.82", "O 4.46 10.72 10.78", "O 9.96 7.01 10.77", "O 9.50 4.34 10.69", "Si 6.49 2.44 10.62", "Si 4.20 9.13 10.60", "Si 8.88 5.83 10.48", "O 5.58 1.10 10.48", "Si 11.44 7.48 10.30", "O 2.32 6.23 10.27", "O 10.57 11.28 10.00", "H 10.61 0.17 9.83", "Si 4.67 11.92 9.71", "O 11.57 8.94 9.63", "O 10.23 2.07 9.49", "O 11.94 6.31 9.27", "O 6.60 3.17 9.16"]}, "run_times": ["r²SCAN+rVV10 relaxation of the starting surface in our DFT code, with other functionals' single points, 2 runs (101 atoms): 621 to 780 s each on 16 vCPUs (AMD EPYC).", "r²SCAN+rVV10 relaxations of a gas in our DFT code, with other functionals' single points, 5 runs (2 to 3 atoms): 29 to 800 s each on 8 vCPUs (AMD EPYC).", "r²SCAN+rVV10 relaxations with the treatment undone, in our DFT code (101 atoms): 707 s on 16 vCPUs (AMD EPYC).", "HSE06 single points in our DFT code, from r²SCAN+rVV10's states, 2 runs (100 to 101 atoms): 789 to 1,164 s each on 32 vCPUs (Intel Xeon).", "basin hopping on the learned potentials PET-MAD-XS and PET-MAD-S (1.6), 2 runs (100 atoms): 1,039 to 1,402 s each on 16 vCPUs (AMD EPYC, Intel Xeon).", "r²SCAN+rVV10 relaxations of a coverage's candidates in our DFT code, with other functionals' single points (100 atoms): 2,709 s on 16 vCPUs (AMD EPYC 9755).", "relaxations with a learned potential, and not DFT (100 atoms): 1 s on one shared H100.", "a look for atoms to remove, on the learned potential PET-MAD-S (1.6): 1 s on 16 vCPUs (AMD EPYC 9755)."]}